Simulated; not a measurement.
{"formula": "SrCaPb", "space_group": "Pnma", "property": "elastic stiffness", "method": {"name": "r²SCAN, from the stresses under strains of about 1% with the atoms relaxed, at 0 K", "program": "dft", "known_error": "In our tests of r²SCAN on semiconductors and insulators without moments, the bulk modulus was typically 6% from the measured one (167 crystals), and the shear modulus 4%, mostly too high (57)."}, "notes": ["The constants are the independent ones, in Voigt's notation, with x along a and y in the plane of a and b.", "The first three moduli are a polycrystal's, as Hill's means of Reuss's and Voigt's bounds, and they give the sound speeds and the Debye temperature. The hydrostatic bulk modulus is a single crystal's, in the limit of zero pressure. The minimum conductivity is Cahill's estimate of what vibrations alone would carry in the same solid fully disordered, at high temperature, and isn't the crystal's.", "An elastically stable crystal can still have unstable vibrations.", "The values leave out spin–orbit coupling.", "The remaining notes are on the crystal's structure and ground state.", "Without spin–orbit coupling, the gap in r²SCAN of a compound of Pb, Bi or Po can be far wider than the real one, as it is in PbTe and Bi₂Te₃.", "With spin–orbit coupling a gap in r²SCAN is usually too narrow, so it needn't be nearer the real one than the gap without."], "values": {"bulk_modulus_GPa": 30.1, "shear_modulus_GPa": 20.4, "young_modulus_GPa": 50.0, "poisson_ratio": 0.22, "elastically_stable": true, "elastic_constants_GPa": {"C11": 50.1, "C12": 17.0, "C13": 14.4, "C22": 59.0, "C23": 24.8, "C33": 52.1, "C44": 24.2, "C55": 18.9, "C66": 26.1}, "density_g_per_cm3": 5.19, "hydrostatic_bulk_modulus_GPa": 29.9, "bulk_modulus_bounds_GPa": [29.9, 30.4], "shear_modulus_bounds_GPa": [20.0, 20.8], "universal_anisotropy_index": 0.22, "bulk_over_shear_modulus": 1.47, "young_moduli_along_x_y_z_GPa": [43.9, 45.0, 40.5], "linear_compressibilities_along_x_y_z_per_TPa": [13.9, 8.11, 11.5], "longitudinal_sound_speed_km_per_s": 3.32, "transverse_sound_speed_km_per_s": 1.98, "mean_sound_speed_km_per_s": 2.2, "debye_temperature_K": 199, "minimum_lattice_thermal_conductivity_W_per_m_K": 0.37}, "structure": {"cell": {"a": 8.515, "b": 5.21, "c": 9.663}, "sites": [["Sr", "4c", 0.0209, 0.25, 0.1819], ["Ca", "4c", 0.1487, 0.25, 0.5715], ["Pb", "4c", 0.2648, 0.25, 0.8919]], "relaxed_in": "r²SCAN", "starting_structure": "a measured one from the Crystallography Open Database"}, "ground_state": {"method": "r²SCAN", "program": "dft", "energy_above_hull_meV_per_atom": 0, "magnetic_order": "none"}, "run_times": {"this_property": ["r²SCAN relaxation in a fixed cell for the elastic constants, 7 runs (12 atoms, 144 k-points): from 29 s (2 steps) to 1.9 min (3 steps) on 4 vCPUs, summing to 6.9 min."]}}